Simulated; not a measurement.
{"defect": "a dangling bond on Ge, backed by three Ge", "passivant": "NH₂", "place": "0.8 Å into the Ge from interface 1, Ge(001) under GeO₂", "stack": "GeO₂ on Ge(001)", "series": ["one dangling bond's passivants (at H98, a dangling bond on Ge, backed by three Ge) in a stack of GeO₂ on Ge(001), by the passivant", "NH₂ on the dangling bonds in a stack of GeO₂ on Ge(001)"], "model": "The clean cell has 193 atoms and is 11.4 × 11.4 Å in the plane. It repeats 18 Å of Ge and 11 Å of amorphous GeO₂, with no vacuum. In the plane the Ge has r²SCAN's lattice constant (a = 5.677 Å). The film is one small, fully bonded network of about 3.6 g/cm³, which stands in for the glass. The channel's atoms with one, two and three bonds to O number 4, 4 and 0 at interface 1, and 1, 4 and 3 at interface 2. The cell is one of 48 networks that were annealed by switching bonds under a model of springs, with six H atoms on chosen sorts of site. The learned potential PET-MAD relaxed the lowest, and r²SCAN chose among eight for a low energy, a clean gap, a small field in the channel and a usual density. The cell was aged until 47 anneals and pushes with PET-MAD proposed nothing that r²SCAN put 0.01 eV lower. r²SCAN then relaxed its atoms and its period. A real interface has many local structures, and this is only one.", "method": "Plane-wave PAW DFT in our DFT code, with waves that fade out about a cutoff of 510 eV and end at 561, the one k-point (¼, ¼, ¼) and 0.01 eV of Gaussian smearing. The meta-GGA r²SCAN and the screened hybrid HSE06 each relaxed all the atoms, at a fixed lattice. The learned potential PET-MAD, which knows no charge, relaxed 10 starts of the bare defect and 62 with the passivant, and proposed their forms. Rough neutral single points, and then the relaxed states' orbitals, suggested which charges could be stable with the Fermi level between about -1.6 and 1.6 eV on HSE06's scale below. No charge past ±4 was tried, nor past ±2 in a cell that differs from the clean one only by an O atom or an added H. r²SCAN relaxed the likeliest forms, and any that were built by rule, with the charge +1, 0 or −1 when bare and 0 with the passivant. In each charge that the passivated one held, it also relaxed any new form among the lowest two that another learned potential found from those forms and 32 or more distortions. For the passivated defect that search had two rounds, whose starts and forms are counted together, repeats included. The second had more and other distortions, and handed up to twice as many forms to r²SCAN. HSE06 relaxed the lowest of them, and further starts. Each charge's lowest state was then solved again with a free spin and a search for lower electronic states. A charge counts only if it stays at the defect, and its periodic images are removed by this study's own solution of Komsa and Pasquarello's model for layered dielectrics. The single points are only of the charges that HSE06 holds. So small a cell can't show a shallow level. A layer's band edges are calculated apart, in the same functional on a k-mesh, and lined up by the potential at its inner atoms. They are the bulk material's, and lack a thin layer's confinement, though a monolayer's are those of the lone sheet. A crystal's have r²SCAN's shift from spin–orbit coupling, which nothing else has, and a glass's lie in the tails of its bands. No energy has vibrations or temperature.", "known_errors": "Against 10 measured activation energies of H₂'s reaction with dangling bonds and of the H's loss, with zero-point terms, HSE06 was 0.35 eV off on average (16% of their size). That missed our marks, but beat predicting no change between like cases. The others' mean misses were: HISS 0.36 eV (17%), r²SCAN 0.39 eV (18%). At the Si and Ge of a channel, its barriers counted from H₂ in the gas were on average 0.33 eV too low (21%), and its energies to free an H atom 0.48 eV too high (18%). Some of the measured barriers count from H₂ dissolved in the oxide, which could move that first error by 0.1 eV (6%) either way. Those are all in Si, SiGe, SiC or SiO₂, and no other material's, passivant's or step's energy was checked. r²SCAN's anharmonic X–H stretches were on average 2.6% from 12 measured ones, some of them on free surfaces. That failed our check, as it did no better between like cases than predicting no change. Against 10 measured levels of dangling bonds at Si and SiC under SiO₂, HSE06 was 0.58 eV off on average (28% of the gap). That failed our check, as it did no better between like cases than predicting no change. On Si its +1/0 levels were on average 0.31 eV too low (28%), and its 0/−1 levels 0.13 eV too high (12%). On SiC those of a C adatom over a second-layer C, which may not be the measured centre, were 2.01 eV too high (62%). Against 46 measured levels of main-group defects in bulk crystals, placed in the middle of such stacks' channels, HSE06 gave a value for 43, and was 0.13 eV off on average (7% of the gap). That missed our marks, but beat predicting no change between like cases. Against 24 measured levels of transition metals placed likewise, HSE06 was 0.18 eV off on average (13% of the gap). That passed our check. Against 9 measured levels in insulators, which are less surely assigned, HSE06 gave a value for 7, and was 0.54 eV off on average (8% of the insulator's calculated gap), mostly too low. That missed our marks, but beat predicting no change between like cases. Against 36 measured valence offsets at insulators, HSE06 was 0.73 eV off on average (36% of their size), mostly too low. That missed our marks, but beat predicting no change between like cases. HSE06's isotropic hyperfine couplings were a median of 22% from 9 measured ones. That missed our marks, but beat predicting no change between like cases. This stack's HSE06 barrier for holes from Ge into amorphous GeO₂, as a mean over its interfaces, is 0.64 eV (16%) under the median of 3 laboratories' measurements, which span 0.9 eV. A 4×4 k-mesh moved r²SCAN's formation energies of seven defects by up to 0.03 eV (about 1%) in a stack on Si that is 12 Å wide, and a Si vacancy's by 0.18 eV (about 5%) in one of 11 Å. The search for forms had one round unless the method says two, and it can miss a lower one, above all in a glass. After one round, a harder search put some charge over 0.1 eV lower in r²SCAN in 18 of 70 random defects, by 0.55 eV on average (19% of those formation energies) and up to 1.3. After two, a third round did so in 8 of 50 others, by 0.47 eV on average (23% of those formation energies) and up to 1.0. A state with fewer than two unpaired electrons had our DFT code's light search for lower electronic states, and its standard one lowered none of 180 such states. In 139 defects, VASP's r²SCAN levels on the same structures differed by 0.02 eV on average (0.8% of the first layer's HSE06 gap). In 73 cases drawn at random, a wider search from another seed found a passivated form over 0.1 eV lower in r²SCAN for 21, by up to 3.44 eV (74% of its binding energy). In 69 cases, VASP's r²SCAN binding energy on the same structures differed by 0.03 eV on average (0.5%).", "notes": ["The stack was built round an H atom at this site, so a larger passivant may have less room than one that was there as the insulator grew.", "In each charge the search preferred forms in which the passivant stays as a cap on that atom. One with other bonds can be lower.", "Bare: At a level outside the gap of Ge, one of the two charges would in time give its carrier to those bands. It stays at the defect here, since this thin cell's gap is wider or its own atoms hold it.", "With the passivant: No other charge was run, as no form had an orbital at the defect that could take one in that range. This cell can't show a shallow level."], "conventions": "Edges, levels and orbitals count from each functional's own valence edge of Ge, where that layer comes nearest to the bare defect. A built-in field makes that edge vary with depth, which moves any energy that changes the charge. A binding energy is what it takes to remove the passivant, and a reaction energy is negative where passivation gives energy off. An energy at an edge or at mid-gap has the Fermi level there in Ge, and each defect in its lowest held charge. Atoms keep their numbers in the clean stack, added ones follow those, and z runs across the layers. Each near atom is at its periodic image nearest the defect, so a bond may cross the cell's edge. An IAO charge is an atom's charge in our DFT code's intrinsic atomic orbitals.", "band_edges_eV": {"HSE06": {"Ge": {"valence": 0.0, "conduction": 0.67}, "amorphous GeO₂": {"valence": -3.55, "conduction": 1.64}}, "HISS": {"Ge": {"valence": 0.0, "conduction": 0.93}, "amorphous GeO₂": {"valence": -4.05, "conduction": 2.23}}, "TASK": {"Ge": {"valence": 0.0, "conduction": 0.73}, "amorphous GeO₂": {"valence": -3.13, "conduction": 2.1}}, "r²SCAN": {"Ge": {"valence": 0.0, "conduction": 0.26}, "amorphous GeO₂": {"valence": -2.88, "conduction": 1.06}}, "G₀W₀ from HSE06, in the bulk crystal, on HSE06's scale, with no like correction to the defect's levels": {"known_error": "G₀W₀'s edges aren't shown to be better than the hybrids'.", "Ge": {"valence": -0.51, "conduction": 0.27}}}, "binding_energy_eV": {"against a free NH₂ radical": {"with both in charge 0": {"HSE06": 2.65, "HISS": 2.77, "r²SCAN": 2.69}, "at the valence edge": {"HSE06": 2.65, "HISS": 2.77, "r²SCAN": 2.55}, "at mid-gap": {"HSE06": 2.38, "HISS": 2.62, "r²SCAN": 2.42}, "at the conduction edge": {"HSE06": 2.04, "HISS": 2.15, "r²SCAN": 2.29}}}, "reaction_energy_at_mid-gap_eV": {"exchanging atoms with N₂ molecules and H₂ molecules": {"HSE06": -0.9, "HISS": -1.27, "r²SCAN": -0.94}, "from NH₃, giving off 1/2 H₂": {"HSE06": 0.21, "HISS": -0.04, "r²SCAN": 0.05}}, "effect on the gap of Ge": {"bare, it has a deep level in the gap; with the passivant, it is neutral across the gap": ["HSE06", "HISS"], "bare, it has the charge −1 across the gap, as a fixed charge or an ionised acceptor; with the passivant, it is neutral across the gap": ["r²SCAN"]}, "lowest_held_charges_as_the_Fermi_level_rises_through_that_gap": {"bare": {"HSE06": ["0", "−1"], "HISS": ["0", "−1"], "TASK": ["−1"], "r²SCAN": ["−1"]}, "passivated": {"HSE06": ["0"], "HISS": ["0"], "r²SCAN": ["0"]}}, "charge_transition_levels_eV": {"bare": {"+1/0": {"HSE06": -0.39, "HISS": -0.3, "TASK": -0.68}, "0/−1": {"HSE06": 0.06, "HISS": 0.32, "TASK": -0.1, "r²SCAN": -0.14}}, "passivated": "No deep level was found."}, "agreement_of_the_functionals": {"spread_of_the_binding_energy_at_mid-gap": "0.24 eV, or 10% of HSE06's binding energy", "all_give_the_reaction_with_the_elements_one_sign": true, "all_give_one_effect_on_the_gap": false}, "bare_at_mid-gap_in_HSE06": [{"charge": "−1", "net_spin_moment_mu_B": 0, "atoms": [{"atom": "Ge93", "bonds_angstrom": {"Ge87": 2.465, "Ge97": 2.485, "Ge82": 2.522}, "bond_angles_degrees": [95.7, 97.2, 98.5], "iao_charge": -0.11, "iao_charge_in_the_clean_stack": 0.02}], "largest_move_of_a_host_atom_angstrom": {"within 5 Å": 0.53, "beyond": 0.05}, "localised_orbitals": [{"eV": -0.26, "spin": "both", "filling": 1.0, "share_on_the_near_atoms": 0.54, "largest_shares": {"Ge93": 0.27, "Ge97": 0.06, "Ge87": 0.06, "Ge92": 0.05}}], "included_correction_for_periodic_images_eV": 0.05}], "passivated_in_HSE06": [{"charge": "0", "net_spin_moment_mu_B": 0, "atoms": [{"atom": "N194", "bonds_angstrom": {"H196": 1.014, "H195": 1.014, "Ge93": 1.847}, "bond_angles_degrees": [106.4, 111.6, 113.6], "iao_charge": -0.84}, {"atom": "H195", "bonds_angstrom": {"N194": 1.014}, "iao_charge": 0.3}, {"atom": "H196", "bonds_angstrom": {"N194": 1.014}, "iao_charge": 0.32}, {"atom": "Ge93", "bonds_angstrom": {"N194": 1.847, "Ge87": 2.398, "Ge82": 2.443, "Ge97": 2.46}, "bond_angles_degrees": [100.8, 107.3, 110.7, 111.2, 112.2, 113.9], "iao_charge": 0.34, "iao_charge_in_the_clean_stack": 0.02}], "new_bonds_angstrom": {"Ge93–N194": 1.85, "N194–H195": 1.01, "N194–H196": 1.01}, "largest_move_of_a_host_atom_angstrom": {"within 5 Å": 0.59, "beyond": 0.41}, "included_correction_for_periodic_images_eV": 0.0, "near_atoms_angstrom": {"N194": [0.24, 0.25, -0.08], "H195": [-0.3, 0.89, 0.5], "H196": [0.92, -0.18, 0.53], "Ge93": [-0.86, -0.96, -0.95], "O182": [2.17, 1.68, 0.87], "Ge94": [2.07, 2.1, -0.84], "Ge97": [-2.11, -2.33, 0.67], "Ge82": [-2.36, 0.56, -2.14], "O134": [-2.74, -0.93, 1.56], "Ge87": [0.52, -2.23, -2.44], "O150": [1.66, -3.21, 0.48], "O164": [0.01, 3.21, 1.87], "Ge127": [1.59, 2.51, 2.27], "O139": [-1.1, 0.09, 3.62], "O183": [-1.25, -3.3, 1.88], "O133": [1.32, 1.34, 3.54], "Ge85": [0.43, 3.4, -2.11], "Ge96": [2.38, -3.1, -1.15], "O192": [4.05, -0.61, 0.65], "O170": [-2.28, 3.5, -0.21], "Ge90": [-3.47, 2.32, -0.81], "Ge89": [4.1, -1.3, -1.0], "O146": [2.99, -2.24, 2.8]}}], "hydrogen's_vibrations_in_r²SCAN": {"charge": "0", "stretches_with_only_that_bond's_atoms_moving_per_cm": [{"bond": "N194–H196", "length_angstrom": 1.016, "with_H": {"harmonic": 3503, "anharmonic_fundamental": 3358}, "with_D": {"harmonic": 2560, "anharmonic_fundamental": 2482}}]}, "higher_forms_with_the_passivant": {"charge 0": {"r²SCAN": [{"eV_higher": 0.05, "net_spin_moment_mu_B": 0, "new_bonds_angstrom": {"Ge93–N194": 1.82, "N194–H195": 1.02, "N194–H196": 1.02}}, {"eV_higher": 0.09, "net_spin_moment_mu_B": 0, "new_bonds_angstrom": {"Ge93–N194": 1.83, "N194–H195": 1.02, "N194–H196": 1.02}}]}}, "run_times": ["r²SCAN relaxation in our DFT code, 8 runs (192 to 193 atoms): 115 to 343 s each on 16 vCPUs (AMD EPYC).", "search of the defect's forms with the learned potential PET-MAD, 3 runs (192 to 195 atoms): 100 to 356 s each on 16 vCPUs (AMD EPYC).", "r²SCAN single point with a search for lower states in our DFT code, 4 runs (192 to 193 atoms): 159 to 509 s each on 16 vCPUs (AMD EPYC).", "r²SCAN rough single points on the proposed forms in our DFT code, 7 runs (192 to 195 atoms): 87 to 263 s each on 16 vCPUs (AMD EPYC, AMD EPYC 9755, Intel Xeon 6975P-C, Intel Xeon Platinum 8488C).", "HSE06 relaxation in our DFT code (193 atoms): 317 s on 32 vCPUs (AMD EPYC).", "HSE06 single point with a search for lower states in our DFT code, 3 runs (192 to 193 atoms): 44 to 48 s each on one H200.", "HSE06 relaxation in our DFT code, 2 runs (192 atoms): 18 to 29 s each on one H200.", "HSE06 relaxation in our DFT code, 2 runs (192 to 195 atoms): 25 to 27 s each on one H100.", "HSE06 single point with a search for lower states in our DFT code, 2 runs (192 to 195 atoms): 43 to 49 s each on one H100.", "HISS single point with a search for lower states in our DFT code, 2 runs (192 to 195 atoms): 60 to 79 s each on one H100.", "HISS single point with a search for lower states in our DFT code, 3 runs (192 to 193 atoms): 57 to 104 s each on one H200.", "TASK single point with a search for lower states in our DFT code, 4 runs (192 to 193 atoms): 150 to 409 s each on 16 vCPUs (AMD EPYC).", "r²SCAN relaxation in our DFT code, 11 runs (193 to 195 atoms): 12 to 25 s each on one H100.", "relaxations with a learned potential, and not DFT, 2 runs (195 atoms): 7 to 17 s each on one shared H100.", "r²SCAN single point with a search for lower states in our DFT code (195 atoms): 15 s on one H100.", "r²SCAN displacements of hydrogen in our DFT code (195 atoms): 484 s on 16 vCPUs (Intel Xeon 6975P-C)."]}